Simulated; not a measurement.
{"formula": "CaCuBi", "space_group": "P6_3/mmc", "property": "Seebeck coefficient against doping and temperature", "of": {"carriers": "holes"}, "method": {"name": "Boltzmann equation at a constant relaxation time, on HSE06's bands with spin–orbit coupling, as our own script fitted them to its levels and r²SCAN's", "program": "The DFT code and BoltzTraP2 26.3.1", "known_error": "In our tests on five undoped semimetals at 300 K, it had the wrong sign in two, and missed the measured coefficients by 8 to 79 μV/K, while it gave another, Fe₂VAl, a false gap of about 1 eV. In later tests with the DFT code on ScAs and WSi₂, whose bands overlap by over 1 eV, it had the right signs, and missed their small coefficients by up to 7 μV/K. Our only test on a doped crystal whose bands overlap by over 0.1 eV in r²SCAN was Cu₃SbSe₄, which is really a semiconductor, and there it missed measured coefficients by up to 370 μV/K."}, "notes": ["BoltzTraP2 interpolated the bands from 485 k-points that symmetry leaves distinct, and misses further points near the edges by about 4 meV.", "Each mass is that of one parabolic band with as many holes and the same conductivity or Seebeck coefficient. Those are of the holes alone, and count the undoped crystal's own among them.", "The values without an axis are for grains of all orientations side by side.", "While one sign of carrier conducts, the coefficient depends on how the relaxation time changes with energy, and not on its length. The second set of values has scattering in proportion to the density of states, which in doped crystals missed measurements by more, nearly always falling short, and sometimes had the wrong sign. Among undoped semimetals it had the measured sign in CoSi, NbP, NbAs, TaAs and ScAs, but on r²SCAN's bands not in Fe₂VAl.", "Doping only moves the Fermi level in the static crystal's bands, which is crude at 10²¹ per cm³. Phonon drag and polarons are left out, and whether the crystal can be so doped or so heated isn't calculated."], "caution": "Some of these results are doubtful; see the notes after them.", "values": {"seebeck_coefficient_microvolt_per_K": null}, "structure": {"cell": {"a": 4.538, "c": 8.198}, "sites": [["Ca", "2a", 0, 0, 0], ["Cu", "2c", "1/3", "2/3", 0.25], ["Bi", "2d", "1/3", "2/3", 0.75]], "relaxed_in": "r²SCAN+rVV10", "starting_structure": "a calculated one from the Materials Project"}, "ground_state": {"method": "r²SCAN+rVV10", "program": "dft", "energy_above_hull_meV_per_atom": 53, "magnetic_order": "none"}, "notes_on_the_results": {"notes": ["The fit to HSE06's levels misses by more than our check allows. So the figures are only a guide, and aren't counted as this crystal's values.", "The bands are r²SCAN's, corrected by a fit to HSE06's own levels at 80 k-points. Near the edges the fit misses a point that is left out of it by about 36 meV, on average.", "The bands have an overlap of 0.40 eV, against an overlap of 0.38 eV in r²SCAN with spin–orbit coupling. A narrow gap or an overlap can change much with the method, and these results with it. HSE06 was made self-consistent on a thin k-mesh, which can widen a narrow gap by about 0.05 eV.", "Within 0.3 eV of their top, the valence bands have maxima at Γ (one valley). Near the valence band's top the fit misses one of HSE06's own levels by 50 meV, so a valley there may be only the fit's, and the holes' masses and coefficients may be well off.", "If the real crystal has a gap, even HSE06 may leave it too narrow or closed, since the structure was relaxed without one, which can move the bonds that set it.", "The undoped crystal's own electrons and holes change the coefficient by 10 μV/K or more up to 10¹⁹ per cm³ at 300 K, up to 10²⁰ at 600 K and up to 10²⁰ at 900 K, and the second set's often at heavier doping and lower temperature too. Those values, of which some even have their sign reversed, hang on the overlap, and on giving electrons and holes the same relaxation time.", "The undoped values hang on the overlap, and the coefficient above all on the assumption that electrons and holes have the same relaxation time. At 300, 600 and 900 K the two sets disagree even in its sign, so the bands alone don't settle it.", "A null Seebeck coefficient at one doping is where the Fermi level would lie over 0.5 eV beyond the overlap, which wasn't calculated.", "The highest power factor is sought among the dopings of 10¹⁷ to 10²¹ per cm³ that give the coefficient the carriers' own sign, and leave the Fermi level within 0.5 eV of the overlap. At 300, 600 and 900 K it is still rising at one of those limits. At 300, 600 and 900 K its coefficient is under 100 μV/K in size, so the carriers' own conduction of heat would leave a poor thermoelectric.", "The remaining notes are on the crystal's structure and ground state.", "The ground state's bands, in r²SCAN+rVV10, touch or overlap only slightly, and that functional can close a real gap.", "Spin–orbit coupling takes the ground state's density of states at the Fermi level from 0.03 to 0.06 per eV per atom."]}, "run_times": {"this_property": ["r²SCAN single point, 2 runs (6 atoms): 5 s (75 k-points) and 20 s (726 k-points) on 4 vCPUs (AMD EPYC).", "r²SCAN single point with band energies, 2 runs (6 atoms, 405 k-points): 17 s (bands at 18 k-points) and 36 s (bands at 147 k-points) on 4 vCPUs (AMD EPYC).", "r²SCAN single point with band energies (6 atoms, 405 k-points, bands at 416 k-points): 10 s on 16 vCPUs (AMD EPYC).", "r²SCAN+SOC single point with band energies, 9 runs (6 atoms, 405 k-points): from 9 s (bands at 53 k-points) to 28 s (bands at 140 k-points) on 16 vCPUs (AMD EPYC), summing to 2.6 min.", "Gaussian-process model of a hybrid's correction to the bands, 5 runs: 1 to 2 s each on 4 vCPUs (AMD EPYC), summing to 7 s.", "HSE06+SOC single point with band energies, 4 runs (6 atoms, 32 k-points, light settings): from 3.4 min (bands at 17 k-points) to 6.0 min (bands at 21 k-points) on 16 vCPUs (AMD EPYC), summing to 20 min.", "BoltzTraP2, band interpolation and Boltzmann transport (6 atoms, 8 bands, 485 irreducible k-points): 27 s on 4 vCPUs (AMD EPYC).", "BoltzTraP2, band interpolation and search for valleys (6 atoms, 8 bands, 485 irreducible k-points): 23 s on 4 vCPUs (AMD EPYC).", "Together these used 6.2 vCPU-hours."]}}